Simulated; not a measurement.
{"formula": "LaScRuO6", "space_group": "P312", "property": "magnetic ground state among collinear orders", "method": {"name": "r²SCAN", "program": "dft", "known_error": "On oxides and halides that come out as metals without a U in our tests, it told rightly whether a magnet has a net moment or is an antiferromagnet in 25 of 44, and gave moments to 32 of 38 that have no magnetic order. Its competing phases and elements may have used one too. Put on one zero, their energies agreed within 0.13 meV per atom in nine of ten, but about one magnetic run in fifty ended in another state."}, "notes": ["The moments are spins alone, and a site's is that within a sphere whose radius is about 0.4 of its atom's shortest bond. That holds only a third to three quarters of a 4d or 5d ion's spin.", "The polarisation is averaged over about 0.1 eV.", "Without a U, r²SCAN can turn an insulating oxide or halide with moments into a metal.", "r²SCAN can give a metal moments that are too large, or that the real one lacks, and can choose the wrong order."], "caution": "Some of these results are doubtful; see the notes after them.", "structure": {"cell": {"a": 5.275, "c": 5.131}, "sites": [["La", "1a", 0, 0, 0], ["Sc", "1d", "1/3", "2/3", 0.5], ["Ru", "1f", "2/3", "1/3", 0.5], ["O", "6l", 0.3784, 0.0246, 0.7118]], "relaxed_in": "r²SCAN", "starting_structure": "a calculated one from the Alexandria database"}, "values": {"magnetic_order": "ferromagnetic", "kind_of_order_is_decided_in_this_method": true, "net_moment_μB_per_formula_unit": 2.0, "magnetisation_T": 0.19, "site_moments_μB": {"Ru": 1.13, "O": 0.06}, "spin_polarisation_at_fermi_level_percent": 100, "whole_band_gap_of_the_insulating_spin_eV": 1.55, "list_of_orders": [{"order": "parallel spins", "energy_meV_per_magnetic_atom": 0}, {"order": "spins opposed in none of the Ru–Ru pairs at 5.13 Å and 1/3 at 5.28 Å", "energy_meV_per_magnetic_atom": 19.6}, {"order": "spins opposed in none of the Ru–Ru pairs at 5.13 Å and 2/3 at 5.28 Å", "energy_meV_per_magnetic_atom": 37}, {"order": "spins opposed in all of the Ru–Ru pairs at 5.13 Å and none at 5.28 Å", "energy_meV_per_magnetic_atom": 56}]}, "ground_state": {"method": "r²SCAN", "program": "dft", "energy_above_hull_meV_per_atom": 78}, "notes_on_the_results": {"notes": ["By their coarse meshes of k-points, the list's energies can be several meV off.", "This is the lowest state found from nine collinear starts. The list's distances and energies, per Ru, are from rougher runs with fewer k-points, on the structure relaxed from parallel spins. With the two compared states relaxed and with the full k-points, the best other state of short period lies 32 meV per Ru higher. An order that turns over less often, as with two layers up and two down, lies closer to parallel spins, at +16.1 meV per Ru with the full k-points, but isn't counted as the best other state. The list leaves out further states, from +63 up.", "The Ru ions lie on a symmetry axis and, by a rough count from the net moment, may have their d level partly filled. Uniform strains that split it led to no clearly lower state, but no run started from a Jahn–Teller distortion that alternates from ion to ion. So r²SCAN could have missed a gap that needs such a distortion, or an order of the orbitals or charges.", "It is a half-metal, with its gap in the minority spin.", "The ground state leaves out spin–orbit coupling, which is strong on Ru, and can change or remove the moments, and with them the order and any gap."]}}